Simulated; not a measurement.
{"series": "The ions of TiClₙ(NEtMe), in the gas", "what_changes": "the number of Cl ligands, n", "about": "These values are gathered from the members' own records, and the series may have further members that aren't given here. A pair of members is compared in the methods that have both. The methods disagree on it if two put it in opposite orders, each by more than any stated margin, and it's otherwise too close to tell if one is within that margin. Signs are counted likewise. A percentage is null where the mean size is within the margin. Agreement between methods doesn't show that they're right.", "quantities": [{"quantity": "the vertical ionisation energy, in eV", "methods_and_checks": ["Single points in PySCF, in a triple-zeta basis with diffuse functions (quadruple zeta for CCSD(T)), on ωB97X-D3(BJ) structures, with a shared spin–orbit shift and, unless the value is vertical, zero-point energy. A member may never have been made. The check that follows covers only the members that are marked as within it. On 24 measured vertical ionisation energies of transition metals' compounds (d⁰ and d¹⁰ halides and oxides, metallocenes and two carbonyls), ωB97M-V is off by a mean of 0.22 eV (2.3%), which passes the limit of 5% that was set beforehand, as do its trends."], "members": [{"member": "Ti(NEtMe)", "note": "The doublet of Ti(NEtMe) lies too close to its quartet to be sure of its spin.", "ωB97M-V": 5.82, "PBE0-D3(BJ)": 5.94, "r²SCAN-D4": 5.98, "B2GP-PLYP-D3(BJ)": 5.86, "CCSD(T)": 5.96}, {"member": "TiCl2(NEtMe)", "note": "ωB97M-V is 0.38 eV from CCSD(T) for this value, so the main value is unsure. CCSD(T) is unsure, since its triples move it by 0.65 eV for this value.", "ωB97M-V": 7.9, "PBE0-D3(BJ)": 7.7, "r²SCAN-D4": 7.4, "B2GP-PLYP-D3(BJ)": 7.37, "CCSD(T)": 7.52}, {"member": "TiCl3(NEtMe)", "ωB97M-V": 9.32, "PBE0-D3(BJ)": 9.12, "r²SCAN-D4": 8.96, "B2GP-PLYP-D3(BJ)": 9.36}], "agreement": {"margin": 0.05, "all methods": {"on_each_member's_sign": {"agree": 3, "disagree": 0}, "on_each_pair's_order": {"agree": 3, "disagree": 0}}, "PBE0-D3(BJ) against ωB97M-V": {"on_each_member's_sign": {"agree": 3, "disagree": 0}, "on_each_pair's_order": {"agree": 3, "disagree": 0}, "mean_difference": -0.0933, "mean_absolute_difference_as_percent_of_the_mean_size": 2.3, "mean_absolute_difference_in_changes_between_members_as_percent_of_their_mean_size": 9.1}, "r²SCAN-D4 against ωB97M-V": {"on_each_member's_sign": {"agree": 3, "disagree": 0}, "on_each_pair's_order": {"agree": 3, "disagree": 0}, "mean_difference": -0.233, "mean_absolute_difference_as_percent_of_the_mean_size": 4.4, "mean_absolute_difference_in_changes_between_members_as_percent_of_their_mean_size": 18.9}, "B2GP-PLYP-D3(BJ) against ωB97M-V": {"on_each_member's_sign": {"agree": 3, "disagree": 0}, "on_each_pair's_order": {"agree": 3, "disagree": 0}, "mean_difference": -0.15, "mean_absolute_difference_as_percent_of_the_mean_size": 2.6, "mean_absolute_difference_in_changes_between_members_as_percent_of_their_mean_size": 16.3}, "CCSD(T) against ωB97M-V": {"on_each_member's_sign": {"agree": 2, "disagree": 0}, "on_each_pair's_order": {"agree": 1, "disagree": 0}, "mean_difference": -0.12, "mean_absolute_difference_as_percent_of_the_mean_size": 3.8, "mean_absolute_difference_in_changes_between_members_as_percent_of_their_mean_size": 25.0}}}, {"quantity": "the adiabatic ionisation energy, in eV", "methods_and_checks": ["Single points in PySCF, in a triple-zeta basis with diffuse functions (quadruple zeta for CCSD(T)), on ωB97X-D3(BJ) structures, with a shared spin–orbit shift and, unless the value is vertical, zero-point energy. A member may never have been made. Each ion has the lowest form that any start reached. Other isomers weren't searched for, and may lie lower. The check that follows covers only the members that are marked as within it. On 23 measured adiabatic ionisation energies of transition metals' compounds (small oxides, carbonyls, Cp compounds and three monofluorides), ωB97M-V is off by a mean of 0.22 eV (2.9%), which passes the limit of 5% that was set beforehand, as do its trends."], "members": [{"member": "Ti(NEtMe)", "note": "Ti(NEtMe)⁺ has 1 new Ti–C contact at a bonding distance (2.37 Å). So this value isn't comparable with an intact ion's. The doublet of Ti(NEtMe) lies too close to its quartet to be sure of its spin.", "ωB97M-V": 5.55, "PBE0-D3(BJ)": 5.64, "r²SCAN-D4": 5.69, "B2GP-PLYP-D3(BJ)": 5.59, "CCSD(T)": 5.61}, {"member": "TiCl2(NEtMe)", "note": "TiCl2(NEtMe)⁺ has 2 new Ti–C contacts at a bonding distance (2.31, 2.45 Å). So this value isn't comparable with an intact ion's.", "ωB97M-V": 7.52, "PBE0-D3(BJ)": 7.31, "r²SCAN-D4": 7.08, "B2GP-PLYP-D3(BJ)": 7.09, "CCSD(T)": 7.19}, {"member": "TiCl3(NEtMe)", "note": "In ωB97M-V the form found of TiCl3(NEtMe)⁺ lies 0.56 eV above TiCl3 and NEtMe⁺ (rearranged), so it's at best metastable, and a loose complex of those would be lower.", "ωB97M-V": 8.65, "PBE0-D3(BJ)": 8.5, "r²SCAN-D4": 8.4, "B2GP-PLYP-D3(BJ)": 8.68}], "agreement": {"margin": 0.05, "all methods": {"on_each_member's_sign": {"agree": 3, "disagree": 0}, "on_each_pair's_order": {"agree": 3, "disagree": 0}}, "PBE0-D3(BJ) against ωB97M-V": {"on_each_member's_sign": {"agree": 3, "disagree": 0}, "on_each_pair's_order": {"agree": 3, "disagree": 0}, "mean_difference": -0.09, "mean_absolute_difference_as_percent_of_the_mean_size": 2.1, "mean_absolute_difference_in_changes_between_members_as_percent_of_their_mean_size": 9.7}, "r²SCAN-D4 against ωB97M-V": {"on_each_member's_sign": {"agree": 3, "disagree": 0}, "on_each_pair's_order": {"agree": 3, "disagree": 0}, "mean_difference": -0.183, "mean_absolute_difference_as_percent_of_the_mean_size": 3.8, "mean_absolute_difference_in_changes_between_members_as_percent_of_their_mean_size": 18.7}, "B2GP-PLYP-D3(BJ) against ωB97M-V": {"on_each_member's_sign": {"agree": 3, "disagree": 0}, "on_each_pair's_order": {"agree": 3, "disagree": 0}, "mean_difference": -0.12, "mean_absolute_difference_as_percent_of_the_mean_size": 2.3, "mean_absolute_difference_in_changes_between_members_as_percent_of_their_mean_size": 15.2}, "CCSD(T) against ωB97M-V": {"on_each_member's_sign": {"agree": 2, "disagree": 0}, "on_each_pair's_order": {"agree": 1, "disagree": 0}, "mean_difference": -0.135, "mean_absolute_difference_as_percent_of_the_mean_size": 3.0, "mean_absolute_difference_in_changes_between_members_as_percent_of_their_mean_size": 19.8}}}, {"quantity": "the adiabatic electron affinity, in eV", "methods_and_checks": ["Single points in PySCF, in a triple-zeta basis with diffuse functions (quadruple zeta for CCSD(T)), on ωB97X-D3(BJ) structures, with a shared spin–orbit shift and, unless the value is vertical, zero-point energy. A member may never have been made. Each ion has the lowest form that any start reached. Other isomers weren't searched for, and may lie lower. The check that follows covers only the members that are marked as within it. On 36 measured adiabatic electron affinities of transition metals' compounds (mostly oxides and carbonyls, with only two halides), ωB97M-V is off by a mean of 0.20 eV (9.8%), which passes the limit of 12% that was set beforehand, as do its trends."], "members": [{"member": "Ti(NEtMe)", "note": "The doublet of Ti(NEtMe) lies too close to its quartet to be sure of its spin.", "ωB97M-V": 0.76, "PBE0-D3(BJ)": 0.55, "r²SCAN-D4": 0.46, "B2GP-PLYP-D3(BJ)": 0.67, "CCSD(T)": 0.85}, {"member": "TiCl2(NEtMe)", "ωB97M-V": 1.32, "PBE0-D3(BJ)": 1.22, "r²SCAN-D4": 1.08, "B2GP-PLYP-D3(BJ)": 1.11, "CCSD(T)": 1.11}, {"member": "TiCl3(NEtMe)", "ωB97M-V": 2.32, "PBE0-D3(BJ)": 2.09, "r²SCAN-D4": 1.75, "B2GP-PLYP-D3(BJ)": 1.85}], "agreement": {"margin": 0.05, "all methods": {"on_each_member's_sign": {"agree": 3, "disagree": 0}, "on_each_pair's_order": {"agree": 3, "disagree": 0}}, "PBE0-D3(BJ) against ωB97M-V": {"on_each_member's_sign": {"agree": 3, "disagree": 0}, "on_each_pair's_order": {"agree": 3, "disagree": 0}, "mean_difference": -0.18, "mean_absolute_difference_as_percent_of_the_mean_size": 12.3, "mean_absolute_difference_in_changes_between_members_as_percent_of_their_mean_size": 8.3}, "r²SCAN-D4 against ωB97M-V": {"on_each_member's_sign": {"agree": 3, "disagree": 0}, "on_each_pair's_order": {"agree": 3, "disagree": 0}, "mean_difference": -0.37, "mean_absolute_difference_as_percent_of_the_mean_size": 25.2, "mean_absolute_difference_in_changes_between_members_as_percent_of_their_mean_size": 21.2}, "B2GP-PLYP-D3(BJ) against ωB97M-V": {"on_each_member's_sign": {"agree": 3, "disagree": 0}, "on_each_pair's_order": {"agree": 3, "disagree": 0}, "mean_difference": -0.257, "mean_absolute_difference_as_percent_of_the_mean_size": 17.5, "mean_absolute_difference_in_changes_between_members_as_percent_of_their_mean_size": 24.4}, "CCSD(T) against ωB97M-V": {"on_each_member's_sign": {"agree": 2, "disagree": 0}, "on_each_pair's_order": {"agree": 1, "disagree": 0}, "mean_difference": -0.06, "mean_absolute_difference_as_percent_of_the_mean_size": 14.4, "mean_absolute_difference_in_changes_between_members_as_percent_of_their_mean_size": 53.6}}}, {"quantity": "the peak of the total cross section for ionisation by electrons, in Å²", "methods_and_checks": ["The binary-encounter-Bethe (BEB) model, on PySCF's Hartree–Fock orbitals with its threshold moved to DFT's ionisation energy, or on G₀W₀'s levels from ωB97X-D3(BJ). Both have core potentials beyond Ne. On 1 measured peak cross section of a transition metal's compound, BEB on Hartree–Fock's levels is off by 0.30 Å² (2.0%), but that is too few to judge."], "members": [{"member": "Ti(NEtMe)", "note": "The doublet of Ti(NEtMe) lies too close to its quartet to be sure of its spin.", "BEB on Hartree–Fock's levels": 15.1, "BEB on G₀W₀'s levels": 17.4}, {"member": "TiCl2(NEtMe)", "BEB on Hartree–Fock's levels": 19.2, "BEB on G₀W₀'s levels": 21.7}, {"member": "TiCl3(NEtMe)", "BEB on Hartree–Fock's levels": 21.5, "BEB on G₀W₀'s levels": 24.6}], "agreement": {"BEB on G₀W₀'s levels against BEB on Hartree–Fock's levels": {"on_each_member's_sign": {"agree": 3, "disagree": 0}, "on_each_pair's_order": {"agree": 3, "disagree": 0}, "mean_difference": 2.63, "mean_absolute_difference_as_percent_of_the_mean_size": 14.2, "mean_absolute_difference_in_changes_between_members_as_percent_of_their_mean_size": 12.5}}}, {"quantity": "the mean static electronic polarisability, in Å³", "methods_and_checks": ["ωB97M-V without its VV10 term, in PySCF, with all electrons in x2c-TZVPPall and diffuse functions. The polarisability is the electronic part alone, from the dipole in small static fields. The check that follows covers only the members that are marked as within it. On 16 measured polarisabilities (of hydrides, halides, three metallocenes and OsO4), ωB97M-V is off by a mean of 0.31 Å³ (3.6%), which passes the limit of 6% that was set beforehand, as do its trends."], "members": [{"member": "Ti(NEtMe)", "note": "The doublet of Ti(NEtMe) lies too close to its quartet to be sure of its spin.", "ωB97M-V": 21.6}, {"member": "TiCl2(NEtMe)", "ωB97M-V": 16.7}, {"member": "TiCl3(NEtMe)", "ωB97M-V": 18.9}]}]}